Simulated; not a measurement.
{"formula": "NbBr2F2", "space_group": "Immm", "property": "refractive index and optical absorption", "method": {"name": "r²SCAN+rVV10 by independent particles, moved to HSE06's gap, without excitons, local fields, phonons or spin–orbit coupling", "program": "dft", "known_error": "In our tests on 54 crystals with direct gaps over 1.2 eV, it missed the refractive index measured below the gap by 3% on average, while Abbe numbers were about a quarter too high, and absorption near the edge was often only half the measured."}, "notes": ["Local fields would lower the index and the absorption most for light polarised perpendicular to its chains.", "The onsets share the error of HSE06's gap. We have no test on such crystals, and in our tests on other compounds of early transition metals HSE06 was usually wider than the measured gap, mostly an edge of absorption, by 0.4 to 1.0 eV.", "The remaining notes are on the crystal's structure and ground state.", "The gap of a halide in r²SCAN+rVV10 is typically 25 to 35% too narrow, by our tests."], "caution": "The crystal's structure or ground state is in some doubt; see the notes after the results.", "values": {"refractive_index_at_long_wavelengths": 2.11, "electronic_permittivity": 4.45, "refractive_index_at_589_nm": 2.23, "refractive_index_at_589_nm_by_polarisation": {"along a": 2.62, "along b": 1.88, "along c": 2.12}, "birefringence_at_long_wavelengths": 0.553, "birefringence_at_589_nm": 0.735, "abbe_number": 11, "onset_of_direct_absorption_at_1_per_μm_eV": 3.46, "onset_above_band_gap_eV": 0.6, "onset_of_direct_absorption_at_10_per_μm_eV": 3.64, "direct_absorption_at_589_nm_per_μm": 0, "efficiency_of_an_ideal_solar_cell_0.5_μm_thick_by_direct_absorption_percent": 2.0}, "structure": {"cell": {"a": 6.989, "b": 7.748, "c": 7.855}, "sites": [["Nb", "4e", 0.2148, 0, 0], ["Br", "4i", 0, 0, 0.2644], ["Br", "4j", 0.5, 0, 0.2254], ["F", "8n", 0.2254, 0.2418, 0]], "relaxed_in": "r²SCAN+rVV10", "starting_structure": "a guess, made by putting other elements into another crystal's structure, and relaxing or resizing it with learned potentials"}, "ground_state": {"method": "r²SCAN+rVV10", "program": "dft", "energy_above_hull_meV_per_atom": 0, "magnetic_order": "none"}, "notes_on_the_results": {"notes": ["Every transition is moved up by 0.88 eV, which makes the least direct gap 3.01 eV, as in HSE06. The band gap in HSE06 is 2.86 eV, and without phonons nothing is absorbed between the two.", "The transition across r²SCAN+rVV10's least direct gap, at Γ, is weak: its Kane energy 2|p|²/m is 0.02 eV, as a mean over polarisations (0.00 along a, 0.06 along b and 0.00 along c). The first transition at that point whose mean Kane energy is 1 eV or more lies 0.79 eV higher.", "Direct absorption that is under 1 per μm, but can still matter in a thick piece, begins at the least direct gap of 3.01 eV.", "Some polarisation reaches 1 per μm at 3.01 eV, and each has done so by 3.91 eV. But they don't all reach it at once until 4.30 eV. By axis, it is first reached at 3.37 eV along a, 3.01 eV along b and 3.91 eV along c.", "Up to 10 eV, the mean ε₂, smoothed by 0.1 eV, has 5 peaks, of which the lowest in energy and the most prominent are 13 at 3.7 eV, 7.0 at 6.6 eV, 5.1 at 7.9 eV and 2.8 at 9.4 eV.", "Sunlight (AM1.5G) offers 2.7 mA/cm² above the band gap of 2.86 eV, of which a film 500 nm thick on a mirror, with no reflection at its front, absorbs 0.9 by direct transitions. With only the radiative loss of a perfect absorber with that gap, a film's efficiency would be 2.0%.", "The remaining notes are on the crystal's structure and ground state.", "Learned potentials relaxed some other structures of this formula and put them higher, and DFT didn't calculate them, so one may still be lower."]}, "run_times": {"this_property": ["HSE06 single point with band energies (10 atoms, 45 k-points, bands at 6 k-points): 11 s on 16 vCPUs (Intel Xeon).", "r²SCAN+rVV10 single point with independent-particle optics (10 atoms, 72 k-points, 36-point k-mesh for the optics, 92 bands, k·p interpolation between the k-points): 97 s on 4 vCPUs (Intel Xeon).", "r²SCAN+rVV10 single point with independent-particle optics (10 atoms, 72 k-points, 1 k-point for the optics, 27 empty bands): 37 s on 4 vCPUs (Intel Xeon).", "Together these used 12 vCPU-minutes."]}}